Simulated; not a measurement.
{"formula": "AuInSn", "space_group": "P4_2/mmc", "property": "plasma frequency and Fermi velocity", "method": {"name": "r²SCAN", "program": "The DFT code and BoltzTraP2 26.3.1", "known_error": "In our tests on 28 metals, its plasma frequencies missed the measured ones by 13% in the median and were mostly too high, most of all in the magnets Fe and FeSn, at 1.7 and 2.6 times the measured."}, "notes": ["BoltzTraP2 interpolated the bands from 904 irreducible k-points. The sums over the Fermi surface are at 300 K, without spin–orbit coupling. The plasma frequency is Drude's, unscreened. All electrons are taken to have one mean free path λ, which isn't calculated. Correlations that make electrons heavier are left out.", "The remaining notes are on the crystal's structure and ground state.", "r²SCAN puts grey tin, the reference for Sn, about 0.1 eV per atom too far below white tin, the metal (against the real difference in Mehl et al., arXiv:2010.07168). So a metal's formation energy can be about 0.1 eV too high for each Sn atom, as our fit to measured intermetallics also finds, with a wide scatter. That changes its energy above the hull only where elemental Sn is a competing phase."], "structure": {"cell": {"a": 4.705, "c": 6.627}, "sites": [["Au", "2c", 0, 0.5, 0], ["In", "2e", 0, 0, 0.25], ["Sn", "2f", 0.5, 0.5, 0.25]], "relaxed_in": "r²SCAN", "starting_structure": "a calculated one from the Alexandria database"}, "values": {"plasma_frequency_eV": 6.56, "rms_fermi_velocity_1e5_m_per_s": 10.9, "resistivity_times_mean_free_path_1e-16_ohm_m2": 13.0, "lowest_plasma_frequency_eV": 6.25, "highest_plasma_frequency_eV": 6.71, "resistivity_times_mean_free_path_along_best_axis_1e-16_ohm_m2": 12.4, "resistivity_times_mean_free_path_along_worst_axis_1e-16_ohm_m2": 14.4}, "ground_state": {"method": "r²SCAN", "program": "dft", "energy_above_hull_meV_per_atom": 19, "magnetic_order": "none"}, "notes_on_the_results": {"notes": ["The plasma frequency is 6.71 eV in the ab plane and 6.25 along c, with a root mean square of 6.56. On their own k-mesh, these sums have 0.34 states per eV and atom at the Fermi level.", "The resistivity times λ is 12.4 × 10⁻¹⁶ Ω m² in the ab plane and 14.4 along c, with a harmonic mean of 13.0."]}, "run_times": {"this_property": ["r²SCAN single point with band energies, 2 runs (6 atoms, 294 k-points): 11 s (bands at 60 k-points) and 12 s (bands at 144 k-points) on 4 vCPUs (AMD EPYC).", "r²SCAN single point with band energies, 5 runs (6 atoms, 294 k-points): from 8 s (bands at 354 k-points) to 13 s (bands at 320 k-points) on 16 vCPUs (AMD EPYC), summing to 53 s.", "BoltzTraP2, band interpolation and Boltzmann transport, 4 runs (6 atoms, 4 bands): from 9 s (144 irreducible k-points) to 13 s (904 irreducible k-points) on 4 vCPUs (Intel Xeon), summing to 44 s.", "Together these used 19 vCPU-minutes."]}}